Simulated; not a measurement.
{"material": "amorphous W₄₀Ni₂₅P₂₅B₁₀", "nominal_atomic_percent": {"B": 10.0, "Ni": 25.0, "P": 25.0, "W": 40.0}, "how_its_cells_were_made": "The learned potential PET-MAD-S 1.6 cooled 6 melts of about 100 atoms (starting temperature 4100 to 4500 K) at 110 to 120 K/ps, with its pressure corrected to DFT's, to 45% of their starting temperature, and then to 300 K in a few ps. VASP, in r²SCAN at one k-point, without spin, then relaxed each glass's atoms and volume at 0 K. So fast a quench leaves more disorder than a real glass has, and the composition may really crystallise or unmix.", "cells": 6, "density": {"method": "The volume that VASP's r²SCAN gave after the learned potential's quench.", "known_error": "Against 31 measured amorphous metals it was 3% high on average, and its root-mean-square error in a change was 9%.", "g_per_cm3": 12.2}, "resistivity": {"method": "Calculated by the Kubo–Greenwood formula, in r²SCAN without spin, by our plane-wave PAW DFT code, at 500 eV on a shifted 3×3×3 mesh. The formula's delta function is broadened to a half-width of 0.1 eV at 1/e of its height. The cells' conductivities are averaged over the axes and then over the cells. The structure is VASP's relaxed one, with no thermal motion, so the temperature enters only by the Fermi function. Spin–orbit coupling, localisation beyond the cell, and a real sample's impurities, voids and surfaces are left out.", "known_error": "It narrowly missed our bar on 93 measured amorphous metals with under 40% of Mn, Fe and Co. It was about 10% low on average, and the root-mean-square error of the logarithm was 26% (32% among films), against 53% for one constant. By a split made afterwards, the 71 that are based on transition metals give 21% against 28%, with 83% of clearly different pairs in the right order, where our bar is 85%. All ten that measure over 300 µΩ cm came out at 0.4 to 0.7 of that. Only one of the 93 held nitrogen, and none was a boride or phosphide of an early transition metal.", "numerical_tests": "In tests on other cells, a 4×4×4 mesh moved seven resistivities by −2 to +7%. In PBEsol, 200 atoms moved three glasses' by about 1%, and raised a better conductor's by 19%. Our own sum on VASP's matrix elements agreed within 3% in three cells, in r²SCAN and PBEsol.", "cautions": ["Some of these results are doubtful; see the notes after them."], "at_300_k_microohm_cm": 209.0, "its_standard_error_over_the_cells": 7.0, "by_cell_microohm_cm": {"1": 209.0, "2": 242.0, "3": 211.0, "4": 208.0, "5": 198.0, "6": 193.0}, "at_other_broadenings_microohm_cm": {"0.05 eV": 230.0, "0.2 eV": 200.0, "0.4 eV": 188.0}, "notes_on_the_results": {"cautions": ["In cells 1, 2, 3, 4 and 6, the program found no broadening at which the conductivity is level at 300 K.", "The ten checked alloys that were calculated at over 200 µΩ cm came out at 0.5 to 1.4 of their measured values, and mostly too low."]}}, "thermal_conductivity": {"method": "The electrons' part is from the same Kubo–Greenwood sums, in r²SCAN without spin, by our plane-wave PAW DFT code. The vibrations' part is by the harmonic theory of Allen and Feldman, in r²SCAN without spin, by our plane-wave PAW DFT code. That relaxed the atoms of cells 1 and 2 again, and found the force constants by perturbation theory, at 500 eV and Γ with the levels smeared by 0.2 eV. They were interpolated to 4×4×4 wavevectors, and the theory's delta function was given a standard deviation of 0.6 to 0.63 meV. The structure is frozen at every temperature. Anharmonicity and the long free paths of sound waves are left out.", "known_error": "It failed our check on 17 totals from laboratories, with a root-mean-square error of the logarithm of 44%, against 42% for a guess from one resistivity for all. Without one paper's three Fe–Sn films, whose values are indirect, those are 27 and 39%. By a split made afterwards, the seven non-magnetic ones, all bulk glasses of Zr or Pd, give 9 and 15%, but are too few to judge by. The electrons' part has the resistivity's error. In five non-magnetic glasses the vibrations' part was 0.4 to 0.8 of what the measured total leaves after the Wiedemann–Franz law. Only room temperature was compared.", "total_at_300_k_w_per_m_k": 3.99, "electrons_part_at_300_k_w_per_m_k": 3.53, "their_lorenz_number_v2_per_k2": 2.46e-08, "vibrations_part_at_300_k_w_per_m_k": 0.46, "total_by_temperature_w_per_m_k": {"100 K": 1.54, "150 K": 2.17, "200 K": 2.78, "250 K": 3.38, "300 K": 3.99, "400 K": 5.21, "500 K": 6.46, "600 K": 7.73}}, "thermopower": {"method": "The same Kubo–Greenwood sums, in r²SCAN without spin, by our plane-wave PAW DFT code.", "known_error": "It isn't converged in the mesh or the broadening, and halving or doubling that flipped its sign in about a third of 270 alloys. In three papers' nine glasses, eight of them based on Ca or Ga, its sign was right, and its root-mean-square error was 4 µV/K, against 6 for guessing zero. It didn't follow their changes with composition.", "at_300_k_microvolt_per_k": 1.4, "its_standard_error_over_the_cells": 2.0, "at_other_broadenings_microvolt_per_k": {"0.05 eV": 1.7, "0.2 eV": 0.3}}, "density_of_states": {"method": "Our sums over the same levels, in r²SCAN without spin, by our plane-wave PAW DFT code, each broadened by exp(−x²/s²) with s = 0.15 eV, and counting both spins.", "known_error": "It wasn't checked against measurements. A measured Sommerfeld coefficient is larger than the bare one, by the electrons' coupling to vibrations and spins.", "at_the_fermi_level_per_ev_and_atom": 0.47, "bare_sommerfeld_coefficient_mj_per_k2_and_mole_of_atoms": 1.1, "by_depth_below_the_fermi_level_per_ev_and_atom": {"0.5 eV": 0.61, "1 eV": 0.79, "1.5 eV": 1.0, "2 eV": 1.14, "2.5 eV": 1.15, "3 eV": 1.17, "3.5 eV": 1.0, "4 eV": 0.8, "4.5 eV": 0.66, "5 eV": 0.6, "5.5 eV": 0.55, "6 eV": 0.48, "6.5 eV": 0.4, "7 eV": 0.37, "7.5 eV": 0.34, "8 eV": 0.22}}, "thermodynamics": {"method": "Our harmonic sums over the modes of cells 1 and 2, in r²SCAN without spin, by our plane-wave PAW DFT code, at constant volume and with no part for electrons or spins.", "known_error": "They weren't checked against measurements. They leave out anharmonicity, expansion, the glass transition and the configurational entropy.", "heat_capacity_j_per_g_k": {"100 K": 0.131, "150 K": 0.174, "200 K": 0.199, "250 K": 0.215, "300 K": 0.226, "400 K": 0.238, "500 K": 0.244, "600 K": 0.248}, "vibrational_entropy_at_300_k_j_per_k_and_mole_of_atoms": 28.8, "zero_point_energy_mev_per_atom": 43.6}, "run_times": ["r²SCAN ground state and Kubo–Greenwood sums in our DFT code, 6 runs (97 to 103 atoms): 160 to 231 s each on 16 vCPUs (AMD EPYC).", "r²SCAN relaxation, perturbation theory and Allen–Feldman sums in our DFT code, 2 runs (97 to 103 atoms): 556 to 639 s each on 16 vCPUs (AMD EPYC)."]}